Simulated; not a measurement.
{"formula": "MgNi2", "space_group": "P6_3/mmc", "property": "magnetic ground state among collinear orders", "method": {"name": "r²SCAN", "program": "dft", "known_error": "On metals of V to Ni other than oxides and halides in our tests, it told rightly whether a magnet has a net moment or is an antiferromagnet in 82 of 96, made strong magnets' net moments 14% too large on average, and gave moments to 13 of 22 that have no magnetic order. Its competing phases and elements may have used one too. Put on one zero, their energies agreed within 0.13 meV per atom in nine of ten, but about one magnetic run in fifty ended in another state."}, "notes": ["The moments are spins alone, and a site's is that within a sphere whose radius is about 0.4 of its atom's shortest bond.", "A label such as Ni1 counts that element's sites, in the structure's order.", "Moments that are too large can reverse the polarisation's sign, as they do in iron.", "In our tests r²SCAN made most magnetic metals' net moments too large, a few by over half. A weak moment can be several times too large, and even a large one may not be real."], "caution": "Some of these results are doubtful; see the notes after them.", "structure": {"cell": {"a": 4.758, "c": 15.648}, "sites": [["Mg", "4e", 0, 0, 0.093], ["Mg", "4f", "1/3", "2/3", 0.1558], ["Ni", "4f", "1/3", "2/3", 0.6254], ["Ni", "6g", 0.5, 0, 0], ["Ni", "6h", 0.8358, 0.6716, 0.25]], "relaxed_in": "r²SCAN", "starting_structure": "a measured one from the Crystallography Open Database"}, "values": {"magnetic_order": "ferromagnetic", "kind_of_order_is_decided_in_this_method": false, "net_moment_μB_per_formula_unit": 0.54, "magnetisation_T": 0.17, "site_moments_μB": {"Ni1": 0.29, "Ni2": 0.37, "Ni3": 0.28}, "spin_polarisation_at_fermi_level_percent": -42, "list_of_orders": [{"order": "spins opposed in half of the Ni1–Ni1 pairs at 3.90 Å (0.3 μB on only 81% of the Ni)", "energy_meV_per_magnetic_atom": -0.4}, {"order": "spins opposed in all of the Ni1–Ni1 pairs at 3.90 Å (0.3 μB on only 5/8 of the Ni)", "energy_meV_per_magnetic_atom": -0.4}, {"order": "parallel spins", "energy_meV_per_magnetic_atom": 0}, {"order": "parallel spins (0.3 μB on only 31% of the Ni)", "energy_meV_per_magnetic_atom": 1.8}]}, "ground_state": {"method": "r²SCAN", "program": "dft", "energy_above_hull_meV_per_atom": 0}, "notes_on_the_results": {"notes": ["By their coarse meshes of k-points, the list's energies can be several meV off.", "The polarisation is averaged over about 0.1 eV, and is negative since it favours the minority spin.", "The magnetic order is undecided, since the lowest states are too close to rank with confidence. One of them has opposed spins and no net moment, and the values are for another. DFT often gives a metal weak moments that the real one lacks, so this one's may not be real.", "This is the lowest state found from 74 collinear starts. The list's distances and energies, per Ni, are from rougher runs with fewer k-points, on the structure relaxed from parallel spins. The differences below zero are too small for those runs to tell, and weren't followed up. The list leaves out the state without moments, which lies at +3.3."]}}